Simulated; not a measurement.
{"material": "Tl on AlGaAs₂(110)", "family": "semiconductors under one contact", "design": {"semiconductor": "AlGaAs2", "face": "(110)", "contact": "Tl"}, "name": "Tl on AlGaAs₂(110)", "semiconductor": "AlGaAs2", "semiconductor_face": "(110)", "contact": "Tl", "contact_structure": "hcp", "contact_space_group": "P6_3/mmc", "spin": "none, so any magnetic order is left out", "terminating_element": null, "segregated_element": null, "method": "Periodic cells of alternating semiconductor and contact, each with two interfaces and its own orientation of the contact, which takes the strain. The learned potential PET-MAD chose each cell's endings and arrangement. Our DFT code then relaxed all but the semiconductor's middle in r²SCAN (PAW, 480 eV). A barrier joins r²SCAN's Fermi level to the bulk's HSE06 band edges through the electrostatic potential in that middle, with spin–orbit coupling in the valence edge. It and the interface energy are means of the cell's two interfaces. The interface energy is against the bulk semiconductor and the strained contact, whose strain energy is the learned potential's, at the chemical potentials given, which are in the middle of any range that is left free, and against the pure element for any added atoms. That with no reservoir has each cell at the potentials that favour it least, of those that the two crystals allow with the difference between the two mixed elements held as given. A relaxation has settled once its forces are under 0.12 eV/Å and the next step promises under 0.03 eV, or once they are under 0.35 eV/Å and two steps have gained under 0.03 eV.", "check_against_measurements": {"summary": "The calculated electron barriers were compared with 84 published values, for cleanly laid metals and a few silicides on 16 semiconductors, and their difference between two semiconductors under one contact was 0.42 eV off (root mean square), or 0.38 eV without two partly finished cases. Diamond, SiC, GaN and ZnO were then set aside, as their barriers had been 0.6 to 1.2 eV off in separate checks of changing the contact, and on the other eleven it was 0.30 eV off, against 0.58 eV for predicting none, with barriers that were 0.16 eV too low on average, and nearly 0.4 eV on ZnS, ZnTe and CdTe. The difference between two contacts on one III–V crystal was worse than predicting none, and so was that between two nitrides or other such compounds on Si or Ge. On Ge, counting a later comparison, six of the seven contacts that were calculated under 0.35 eV measure 0.49 to 0.60. The ordered alloys, InAs, GaSb, AlSb, AlP, BP, BAs, BeTe, CdSe, the polar faces of CdS, compound contacts on any of these but Si and Ge, hole barriers, interface energies and the effect of changing the face are unchecked.", "properties": {"electron barrier": {"bar": "missed, with an error in a change of 0.42 eV, against a bar of 0.40 and 1.50 for predicting no change, once two partly finished cases are counted", "least_change_taken_as_resolved": "0.45 eV"}}, "failed": {"a barrier's change between two contacts on one III–V crystal": "an error in a change of 0.22 eV, against a bar of 0.40 and 0.17 for predicting no change", "a barrier's change between two nitrides or other such compounds on Si or Ge": "an error in a change of 0.36 eV, against a bar of 0.40 and 0.26 for predicting no change"}}, "notes": ["with one cell, the barrier is that of the arrangement found, and another search could give a different one", "arsenic's chemical potential is against its layers as r²SCAN relaxed them, which lie much further apart than in grey arsenic", "every interface is clean and at 0 K; the search lets the outer 3 to 4 Å of each crystal mix, which for a reactive metal can take up most or all of the contact, as that may be only 11 Å thick", "the search is short and can miss the lowest arrangement, and the barriers have no image lowering or band bending", "the k-mesh is shifted to leave out the zone's centre, so states at a band's very edge aren't sampled; a negative barrier means that the Fermi level lies in the band, and its size is rough", "VASP supplied the band edges' small steps from the k-mesh to the true extrema, and the spin–orbit shift", "the two mixed elements' chemical potentials differ as the energies of formation of AlAs and GaAs do, or as nearly as the contact allows", "AlGaAs₂ is an ordered crystal, which stands for the alloy with equal parts", "a parent compound's calculated gap is 0.2 to 0.4 eV too narrow, so this crystal's is probably narrower than the real alloy's"], "caution": "Some of these results are doubtful; see the notes after them.", "electron_barrier_eV": 0.98, "hole_barrier_eV": 0.76, "hse06_band_gap_eV": 1.74, "interface_energy_J_per_m2": 0.77, "interface_energy_with_no_reservoir_J_per_m2": 0.77, "values_are": "means over the cells", "cells_without_a_result": 0, "barrier_standard_error_eV": 0.14, "barrier_standard_error_is": "from the 0.14 eV by which such a contact's cells usually scatter", "chemical_potentials_against_the_elements_eV": {"Al": -0.79, "Ga": -0.45, "As": -0.45, "Tl": 0.0}, "cells": [{"contact_face": "(10-11)", "contact_strains_percent": [5.8, -4.3], "area_angstrom2": 45.5, "formula": "Al14As30Ga16Tl20", "electron_barrier_eV": 0.98, "hole_barrier_eV": 0.76, "interface_energy_J_per_m2": 0.77, "k_mesh": [4, 4, 1], "largest_force_eV_per_angstrom": 0.1, "relaxation_settled": true, "thickest_mixed_layer_angstrom": 0.0, "contact_atoms": 20, "contact_atoms_over_3.6_angstrom_from_the_semiconductors": 12, "structure_from_the_learned_potential": {"lattice_angstrom": [[4.015, 5.667, 0.0], [-4.015, 5.667, 0.0], [0.009, 5.42, 44.283]], "species": ["Tl", "Tl", "Tl", "Tl", "Tl", "Tl", "Tl", "Tl", "As", "As", "Ga", "Ga", "Al", "Al", "As", "As", "As", "As", "Ga", "Ga", "Al", "Al", "As", "As", "Ga", "As", "Ga", "As", "Al", "Al", "As", "As", "Ga", "As", "Ga", "As", "Al", "Al", "As", "As", "Ga", "As", "Ga", "As", "Al", "Al", "As", "As", "Ga", "As", "Ga", "As", "As", "As", "Al", "Al", "Ga", "Ga", "As", "As", "As", "As", "Al", "Al", "Ga", "Ga", "As", "As", "Tl", "Tl", "Tl", "Tl", "Tl", "Tl", "Tl", "Tl", "Tl", "Tl", "Tl", "Tl"], "cartesian_positions_angstrom": [[-0.023, 2.226, -19.803], [2.046, 5.03, -19.28], [-0.045, 7.792, -19.261], [-2.113, 5.025, -19.278], [2.238, 7.777, -16.969], [-2.319, 7.786, -16.956], [-0.04, 4.929, -16.651], [-0.03, 10.241, -16.51], [2.024, 7.172, -14.14], [-2.005, 7.171, -14.138], [0.008, 11.446, -13.9], [0.01, 5.794, -13.935], [2.018, 8.494, -12.067], [-2.01, 8.494, -12.067], [0.004, 4.241, -12.057], [0.005, 9.888, -12.035], [2.014, 7.086, -10.053], [-2.006, 7.086, -10.055], [0.004, 5.666, -10.029], [0.004, 11.327, -10.02], [2.009, 8.495, -8.034], [-2.008, 8.493, -8.034], [-0.0, 9.901, -8.026], [0.002, 4.238, -8.031], [4.015, 5.667, -6.022], [-2.007, 7.089, -6.022], [0.0, 5.667, -6.022], [2.007, 7.089, -6.022], [2.007, 2.833, -4.015], [2.007, 8.5, -4.015], [0.0, 9.911, -4.015], [0.0, 4.245, -4.015], [4.015, 5.667, -2.007], [-2.007, 7.089, -2.007], [0.0, 5.667, -2.007], [2.007, 7.089, -2.007], [-2.007, 8.5, 0.0], [2.007, 8.5, 0.0], [0.0, 9.911, 0.0], [0.0, 4.245, 0.0], [4.015, 5.667, 2.007], [-2.007, 7.089, 2.007], [0.0, 5.667, 2.007], [2.007, 7.089, 2.007], [-2.007, 8.5, 4.015], [2.007, 8.5, 4.015], [0.0, 9.911, 4.015], [0.0, 4.245, 4.015], [4.015, 5.667, 6.022], [-2.007, 7.089, 6.022], [0.0, 5.667, 6.022], [2.007, 7.089, 6.022], [-0.003, 4.236, 8.028], [-0.003, 9.906, 8.031], [-2.009, 8.495, 8.033], [2.003, 8.495, 8.034], [-0.003, 5.659, 10.025], [-0.003, 11.332, 10.029], [-2.008, 7.086, 10.052], [2.002, 7.087, 10.054], [-0.008, 4.218, 12.037], [-0.007, 9.902, 12.051], [-2.009, 8.491, 12.067], [1.994, 8.49, 12.072], [-0.001, 5.782, 13.895], [-0.005, 11.463, 13.917], [-2.005, 7.17, 14.141], [1.998, 7.175, 14.152], [-0.008, 10.507, 16.582], [-0.028, 4.522, 16.495], [-1.753, 7.731, 16.975], [1.709, 7.71, 16.997], [2.008, 4.987, 19.253], [-2.05, 4.975, 19.253], [-0.007, 2.161, 19.278], [-0.042, 7.786, 19.832], [-0.033, 4.908, 22.075], [2.255, 7.635, 22.135], [-2.312, 7.646, 22.169], [-0.027, 10.4, 22.186]]}, "structure_relaxed_in_r2scan": {"lattice_angstrom": [[4.015, 5.667, 0.0], [-4.015, 5.667, 0.0], [0.011, 4.775, 43.794]], "species": ["Tl", "Tl", "Tl", "Tl", "Tl", "Tl", "Tl", "Tl", "As", "As", "Ga", "Ga", "Al", "Al", "As", "As", "As", "As", "Ga", "Ga", "Al", "Al", "As", "As", "Ga", "As", "Ga", "As", "Al", "Al", "As", "As", "Ga", "As", "Ga", "As", "Al", "Al", "As", "As", "Ga", "As", "Ga", "As", "Al", "Al", "As", "As", "Ga", "As", "Ga", "As", "As", "As", "Al", "Al", "Ga", "Ga", "As", "As", "As", "As", "Al", "Al", "Ga", "Ga", "As", "As", "Tl", "Tl", "Tl", "Tl", "Tl", "Tl", "Tl", "Tl", "Tl", "Tl", "Tl", "Tl"], "cartesian_positions_angstrom": [[-0.039, 2.395, -19.799], [2.247, 4.91, -19.033], [-0.027, 7.526, -18.87], [-2.277, 4.932, -19.099], [2.423, 7.732, -16.926], [-2.484, 7.692, -16.933], [-0.016, 4.977, -16.696], [-0.029, 9.973, -16.304], [2.0, 7.149, -14.138], [-1.998, 7.161, -14.139], [0.005, 11.458, -13.863], [-0.003, 5.722, -14.037], [2.019, 8.496, -12.081], [-2.022, 8.5, -12.079], [-0.003, 4.251, -12.067], [0.001, 9.885, -12.004], [2.01, 7.089, -10.058], [-2.009, 7.092, -10.057], [-0.001, 5.665, -10.051], [0.001, 11.333, -10.014], [2.01, 8.494, -8.039], [-2.01, 8.495, -8.038], [0.0, 9.909, -8.018], [-0.0, 4.251, -8.036], [4.015, 5.667, -6.022], [-2.007, 7.089, -6.022], [0.0, 5.667, -6.022], [2.007, 7.089, -6.022], [2.007, 2.833, -4.015], [2.007, 8.5, -4.015], [0.0, 9.911, -4.015], [0.0, 4.245, -4.015], [4.015, 5.667, -2.007], [-2.007, 7.089, -2.007], [0.0, 5.667, -2.007], [2.007, 7.089, -2.007], [-2.007, 8.5, 0.0], [2.007, 8.5, 0.0], [0.0, 9.911, 0.0], [0.0, 4.245, 0.0], [4.015, 5.667, 2.007], [-2.007, 7.089, 2.007], [0.0, 5.667, 2.007], [2.007, 7.089, 2.007], [-2.007, 8.5, 4.015], [2.007, 8.5, 4.015], [0.0, 9.911, 4.015], [0.0, 4.245, 4.015], [4.015, 5.667, 6.022], [-2.007, 7.089, 6.022], [0.0, 5.667, 6.022], [2.007, 7.089, 6.022], [-0.002, 4.253, 8.022], [-0.002, 9.932, 8.042], [-2.005, 8.506, 8.035], [2.002, 8.507, 8.035], [-0.002, 5.69, 10.01], [-0.004, 11.364, 10.052], [-2.004, 7.119, 10.064], [1.998, 7.121, 10.063], [-0.002, 4.253, 12.004], [-0.006, 9.971, 12.08], [-1.994, 8.537, 12.085], [1.986, 8.543, 12.081], [-0.001, 5.812, 13.88], [-0.008, 11.517, 14.009], [-1.996, 7.224, 14.166], [1.988, 7.236, 14.164], [0.007, 10.434, 16.578], [-0.048, 4.319, 16.312], [-1.611, 7.595, 17.019], [1.559, 7.476, 17.026], [2.128, 5.08, 19.236], [-2.17, 5.14, 19.163], [-0.041, 2.453, 18.92], [0.01, 7.957, 19.871], [-0.177, 4.74, 21.734], [2.46, 7.322, 21.872], [-2.489, 7.616, 21.86], [0.16, 10.212, 22.221]]}}], "notes_on_the_results": {"notes": ["in cell 1 the thin contact has sheared, changed its structure or lost its order, as most atoms in its middle have left its crystal's sites, and the interface energy includes what that gained"]}, "run_times": ["structure search with the learned potential PET-MAD (80 atoms): 541 s on 16 vCPUs (Intel Xeon).", "r²SCAN relaxation in our DFT code (80 atoms): 168 s on 16 vCPUs (AMD EPYC).", "r²SCAN single point in our DFT code (80 atoms): 204 s on 16 vCPUs (AMD EPYC)."]}